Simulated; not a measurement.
{"formula": "BaPt2Zn3", "space_group": "Cmcm", "property": "electric field gradients and quadrupole couplings", "method": {"name": "r²SCAN", "program": "dft", "known_error": "These runs use's own PAW data, which differ from the ground state's."}, "notes": ["The gradients are for atoms at rest. Vzz is the tensor's principal value of largest size. A coupling is the size of eQVzz/h, for the isotope's tabulated quadrupole moment Q (Stone, IAEA, INDC(NDS)-0833, 2021). A site's number counts its element's sites in the structure's order.", "Spin–orbit coupling is left out, which can move the gradients at and beside Pt. In our tests it moved some heavy elements' by next to nothing, and Bi's in Bi₂Se₃ by over half.", "We haven't compared a gradient at Pt with measurement, so the known error doesn't cover it."], "caution": "Some of these results are doubtful; see the notes after them.", "values": {"sites": {"Ba": {"Vzz_1e21_V_per_m2": -11.8, "asymmetry": 0.21, "isotope": "137Ba", "quadrupole_coupling_size_MHz": 67.5, "highest_NQR_line_MHz": 34.0}, "Pt": {"Vzz_1e21_V_per_m2": -26.0, "asymmetry": 0.29, "Vzz_axis": "along c (towards a neighbouring Pt)"}, "Zn1": {"Vzz_1e21_V_per_m2": -7.69, "asymmetry": 0.39, "isotope": "67Zn", "quadrupole_coupling_size_MHz": 22.7, "highest_NQR_line_MHz": 6.62}, "Zn2": {"Vzz_1e21_V_per_m2": -7.86, "asymmetry": 0.95, "isotope": "67Zn", "quadrupole_coupling_size_MHz": 23.2, "highest_NQR_line_MHz": 6.18}}}, "structure": {"cell": {"a": 10.441, "b": 8.095, "c": 5.624}, "sites": [["Ba", "4c", 0, 0.1635, 0.25], ["Pt", "8e", 0.2988, 0, 0], ["Zn", "4c", 0, 0.5758, 0.25], ["Zn", "8g", 0.1954, 0.7726, 0.25]], "relaxed_in": "r²SCAN", "starting_structure": "a calculated one from the Alexandria database"}, "ground_state": {"method": "r²SCAN", "program": "dft", "energy_above_hull_meV_per_atom": 0, "magnetic_order": "none"}, "notes_on_the_results": {"notes": ["By Löwdin's projections in the DFT code, Pt's d orbitals hold 9.28 electrons, and dxy + dx²−y² − (dxz + dyz)/2 − dz² is +0.10, with z along the axis of Vzz. These counts move charge from anions to cations, so they compare only between sites with like neighbours, and to about 0.03 electron. A positive imbalance makes Vzz more positive, but uneven p orbitals, which aren't counted, often outweigh it.", "The gradient at Pt is what is left of large parts that cancel.", "At Ba, Zn1 and Zn2, a coarser mesh of k-points may change the gradient by up to a quarter, or by 0.04 × 10²¹ V/m² where it is small.", "Where the asymmetry is near 1, Vzz's sign and axis say little."]}, "run_times": {"this_property": ["r²SCAN single point with electric field gradients (12 atoms, 768 k-points): 53 s on 4 vCPUs (Intel Xeon).", "r²SCAN single point with electric field gradients on a coarser k-mesh as a check (12 atoms, 360 k-points): 51 s on 4 vCPUs (Intel Xeon).", "r²SCAN single point (12 atoms, 360 k-points): 56 s on 4 vCPUs (AMD EPYC).", "Together these used 11 vCPU-minutes."]}}